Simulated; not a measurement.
{"subject": "A step of wet etching: the Si–N bond of Si(NH₂)₃–N(CH₃)₂, attacked in water by H₃PO₄, with 3 further water molecules", "context": "The cluster is a free molecule that stands for one site of SiCN, with no lattice to hold it. The etchant is met in hot phosphoric acid. Clusters and etchants are crossed systematically, so this needn't be a workable etch, and one step's rate isn't a film's etch rate.", "cluster_smiles": "C[N:2](C)[Si:1](N)(N)N", "etchant_smiles": "[OH:3]P(O)(O)=O", "numbered_atoms": "1 is the centre, 2 leaves it, and 3 or an atom like it attacks. Protons on N, O, S and halogens are free to move, so the names are of the starting forms.", "total_charge": 0, "method": {"search": "A learned potential (OrbMol-v2), with a correction for the solvent that we fitted to DFT, searched at random for the complexes, intermediates and saddles, with protons passing directly or by way of the other molecules. It kept only paths on which the named etchant breaks the named bond, though a water may bind the centre too, and which leave the cluster's other bonds whole. So an attack by another of the molecules, on another bond or on a capping group may be faster. Most of that search ran on a quicker network that we taught to copy the potential, which then refined the lowest. All structures are closed shells, so no path by way of radicals, or of the solid's own electrons and holes, was searched.", "structures_and_vibrations": "B3LYP-D4 in PySCF, in a C-PCM continuum of water with SMD's radii (but at least 2 Å for metals), then converged the lowest candidates, followed each saddle downhill to both its ends by relaxations in short steps, and gave the vibrations, by differences of its forces. Its basis is def2-SVP on H to F, and def2-TZVP on heavier atoms without the main groups' f functions, with diffuse functions on N, chalcogens and halogens. Every structure, vibration and energy here is from DFT or beyond. ", "energies": "Final energies are single points by PySCF, in the def2-TZVPD basis with density fitting, in SMD's continuum of water at 25 °C, with SMD18's radii for Br and I and at least 2 Å for each metal. Elements past Kr have def2's scalar-relativistic core potentials, and there is no other relativity, no spin–orbit coupling and no counterpoise correction. The second continuum is C-PCM, with 1.2 times the van der Waals radii (1.32 Å for H, and at least 2.4 Å for metals) and no surface tensions. The values in a vacuum are on the same structures. There most ions with two or more negative charges don't bind their last electrons, which only the basis holds in. CCSD(T) is a composite estimate of its basis limit in a vacuum, with ωB97M-V's solvation energy added: Hartree–Fock in quadruple zeta, MP2's correlation extrapolated from triple and quadruple zeta (both by PySCF), and Psi4's DLPNO-CCSD(T) less its local MP2 in triple zeta, with its normal cut-offs, but for a tight one on pairs and looser ones on triples. The bases are jun-cc-pV(n+d)Z for H, B to F and Al to Cl, cc-pwCVnZ for the d block, and aug-cc-pwCVnZ less its highest diffuse shell for the heavier p block, with core potentials from Cu on. The d block's outer cores and the heavier p block's d shells are correlated, and other cores are frozen. On 14 small reactions of ours, the local approximation was 0.014 eV (0.6% of their mean size) from canonical CCSD(T) on average, and at most 0.04 eV (3%), and bound every complex a little too weakly.", "charges_and_bond_orders": "Charges, Wiberg's bond orders (both in intrinsic atomic orbitals) and frontier levels are ωB97M-V's in SMD. Atoms are numbered by their lines in that point's own structure, and angles are in degrees.", "free_energies": "A free energy adds to each method's energy the zero-point and thermal terms of a rigid rotor and harmonic oscillator, with Grimme's free-rotor entropy for soft modes, at 1 mol/L. Each state is the lowest arrangement that was found for it, with no symmetry number or entropy of conformers, so values are for one bond. Changes of conformer and of hydrogen bonds, the moves of protons away from an intermediate's centre or within the reactants' and products' complexes, and a metal's uptake of water are all taken to be fast.", "barriers_and_rates": "The barrier is the largest rise in free energy along the path, from the separate reactants, their complex, or any intermediate that is reached before that rise's top. B3LYP-D4, with estimated thermal terms, judges which minima off the path are so reached. But where such a minimum seemed deep enough to raise the barrier, and its way in lay within about 30 kJ/mol of that top, ωB97M-V at 25 °C settles it for all methods. Every method's barrier is along the path that is lowest by ωB97M-V, which needn't be its own lowest. Rates are Eyring's, with no tunnelling or recrossing. The continuum is that of pure water at 25 °C at every temperature, which is a rough stand-in for a hot or concentrated bath, and its own entropy is counted in the energy. Bringing molecules together costs a gas's entropy here, so a barrier from the separate reactants probably grows too fast with temperature, by roughly 15 kJ/mol in 100 K, and these rates give no reliable activation energy."}, "known_errors": "These calculations missed their check against measurements, in every method. On 31 measured rates of molecules in water, ωB97M-V's barriers are 13 kJ/mol (17%) off on average, which is over a hundredfold in rate. It orders 49 of 53 clearly different pairs of molecules' rates rightly, but its differences are about as far off as the measured ones are large. Against 19 etch rates of Si, Ge and their compounds, each taken as one site's barrier, it's 27 kJ/mol (30%) off, and orders only 16 of 21 clear pairs rightly, so it doesn't predict selectivities. Its 22 activation energies are 30 kJ/mol (51%) too low on average. No molecule tested an oxidation, fluoride's attack on Si, or any bond of Si or Ge but Si–O, and nothing tested HfO₂, ZrO₂, a low-k film or any III–V compound but AlN. For Si–N bonds, ωB97M-V's barriers are 38 kJ/mol (40%) too low on average against six etch rates of silicon nitride, and they wrongly make it faster than silica in dilute HF. In our own tests, three new searches in place of the one, with an earlier and less thorough way of following them up, moved 102 barriers by 4 kJ/mol (6%) on average, 13 of them by over 10, and by at most 26. Converging and vibrating the structures again in a triple-zeta basis on every atom moved 21 smaller cases' barriers by 1.2 kJ/mol (1.4%) on average, and by at most 4. The forces leave out the grid's response. Adding it, on a finer grid, moved 34 structures' free energies by 0.3 kJ/mol on average (0.4% of a typical barrier), and by at most 3.", "separate_reactants": {"about": "The zero of every level is the cluster alone at 1 mol/L, and the etchant together with its waters at 1 mol/L, each in the continuum.", "cluster": {"centre": "Si4", "centre's_charge": 1.71, "centre's_neighbours": [{"atoms": "Si4–N2", "group": "N(C)(C), which leaves", "length_ang": 1.728, "bond_order": 0.76, "charge": -0.7, "hydrogen_bonds_accepted": 0}, {"atoms": "Si4–N5", "group": "NH₂", "length_ang": 1.725, "bond_order": 0.8, "charge": -1.05, "hydrogen_bonds_accepted": 0, "angle_from_the_leaving_atom": 105}, {"atoms": "Si4–N6", "group": "NH₂", "length_ang": 1.725, "bond_order": 0.8, "charge": -1.05, "hydrogen_bonds_accepted": 0, "angle_from_the_leaving_atom": 105}, {"atoms": "Si4–N7", "group": "NH₂", "length_ang": 1.729, "bond_order": 0.79, "charge": -1.06, "hydrogen_bonds_accepted": 0, "angle_from_the_leaving_atom": 121}], "highest_filled_eV": -8.281, "lowest_empty_eV": 0.915}, "etchant_with_its_waters": {"molecules": "H₃PO₄ + 3 H₂O", "highest_filled_eV": -11.023, "imaginary_modes_counted_as_real_per_cm": ["14i"]}}, "mechanism": "associative: the centre takes a new group, and the bond breaks afterwards", "lowest_path_found": [{"point": "the reactants' complex", "molecules": "SiC₂H₁₃N₄⁺ + H₂PO₄⁻ + 3 H₂O", "free_energy_at_25_C_kJ_per_mol": {"ωB97M-V": -37.5, "PBE0-D3(BJ)": -46.5, "r²SCAN-D4": -48.2, "LC-ωPBE-D3(BJ)": -43.9, "ωB97M-V in C-PCM": -26.6}, "energy_without_thermal_terms_by_ωB97M-V_kJ_per_mol": -115.3, "centre": "Si4", "centre's_charge": 1.75, "centre's_neighbours": [{"atoms": "Si4–N2", "group": "NH(C)(C), which leaves", "length_ang": 1.856, "bond_order": 0.53, "charge": -0.51, "hydrogen_bonds_accepted": 0}, {"atoms": "Si4–N5", "group": "NH₂", "length_ang": 1.683, "bond_order": 0.91, "charge": -1.04, "hydrogen_bonds_accepted": 0, "angle_from_the_leaving_atom": 112}, {"atoms": "Si4–N6", "group": "NH₂", "length_ang": 1.733, "bond_order": 0.77, "charge": -1.0, "hydrogen_bonds_accepted": 1, "angle_from_the_leaving_atom": 101}, {"atoms": "Si4–N7", "group": "NH₂", "length_ang": 1.69, "bond_order": 0.88, "charge": -1.04, "hydrogen_bonds_accepted": 0, "angle_from_the_leaving_atom": 103}]}, {"point": "saddle 1", "what": "Between the two ends of its descents, Si4–O11 forms and H29 moves from O10 to N7.", "unstable_mode_per_cm": "63i", "that_mode_mostly_changes": ["Si4–O11"], "free_energy_at_25_C_kJ_per_mol": {"ωB97M-V": -4.8, "PBE0-D3(BJ)": -7.8, "r²SCAN-D4": -12.4, "LC-ωPBE-D3(BJ)": -8.9, "ωB97M-V in C-PCM": 11.2}, "energy_without_thermal_terms_by_ωB97M-V_kJ_per_mol": -89.4, "centre": "Si4", "centre's_charge": 1.73, "centre's_neighbours": [{"atoms": "Si4–N2", "group": "NH(C)(C), which leaves", "length_ang": 1.916, "bond_order": 0.51, "charge": -0.48, "hydrogen_bonds_accepted": 0}, {"atoms": "Si4–N5", "group": "NH₂", "length_ang": 1.685, "bond_order": 0.9, "charge": -1.03, "hydrogen_bonds_accepted": 0, "angle_from_the_leaving_atom": 99}, {"atoms": "Si4–N6", "group": "NH₂", "length_ang": 1.72, "bond_order": 0.8, "charge": -1.0, "hydrogen_bonds_accepted": 1, "angle_from_the_leaving_atom": 97}, {"atoms": "Si4–N7", "group": "NH₂", "length_ang": 1.734, "bond_order": 0.76, "charge": -0.99, "hydrogen_bonds_accepted": 1, "angle_from_the_leaving_atom": 102}, {"atoms": "Si4–O11", "group": "O(P)", "length_ang": 2.558, "bond_order": 0.14, "charge": -1.05, "hydrogen_bonds_accepted": 1, "angle_from_the_leaving_atom": 172}]}, {"point": "intermediate 1", "what": "an adduct", "molecules": "SiC₂H₁₅PN₄O₄ + 3 H₂O", "free_energy_at_25_C_kJ_per_mol": {"ωB97M-V": -94.4, "PBE0-D3(BJ)": -97.5, "r²SCAN-D4": -102.8, "LC-ωPBE-D3(BJ)": -101.7, "ωB97M-V in C-PCM": -82.9}, "energy_without_thermal_terms_by_ωB97M-V_kJ_per_mol": -186.3, "centre": "Si4", "centre's_charge": 1.72, "centre's_neighbours": [{"atoms": "Si4–N2", "group": "NH(C)(C), which leaves", "length_ang": 2.009, "bond_order": 0.43, "charge": -0.47, "hydrogen_bonds_accepted": 0}, {"atoms": "Si4–N5", "group": "NH₂", "length_ang": 1.743, "bond_order": 0.77, "charge": -1.0, "hydrogen_bonds_accepted": 1, "angle_from_the_leaving_atom": 91}, {"atoms": "Si4–N6", "group": "NH₃", "length_ang": 1.962, "bond_order": 0.46, "charge": -0.77, "hydrogen_bonds_accepted": 0, "angle_from_the_leaving_atom": 177}, {"atoms": "Si4–N7", "group": "NH₂", "length_ang": 1.704, "bond_order": 0.86, "charge": -1.03, "hydrogen_bonds_accepted": 0, "angle_from_the_leaving_atom": 92}, {"atoms": "Si4–O12", "group": "O(P)", "length_ang": 1.671, "bond_order": 0.63, "charge": -0.99, "hydrogen_bonds_accepted": 0, "angle_from_the_leaving_atom": 87}], "imaginary_modes_counted_as_real_per_cm": ["34i"]}, {"point": "saddle 2", "what": "Between the two ends of its descents, Si4–N2 breaks.", "unstable_mode_per_cm": "54i", "that_mode_mostly_changes": ["N2–Si4"], "free_energy_at_25_C_kJ_per_mol": {"ωB97M-V": -46.0, "PBE0-D3(BJ)": -50.7, "r²SCAN-D4": -54.7, "LC-ωPBE-D3(BJ)": -49.4, "ωB97M-V in C-PCM": -35.4}, "energy_without_thermal_terms_by_ωB97M-V_kJ_per_mol": -127.4, "centre": "Si4", "centre's_charge": 1.81, "centre's_neighbours": [{"atoms": "Si4–N2", "group": "NH(C)(C), which leaves", "length_ang": 2.955, "bond_order": 0.08, "charge": -0.53, "hydrogen_bonds_accepted": 0}, {"atoms": "Si4–N5", "group": "NH₂", "length_ang": 1.71, "bond_order": 0.82, "charge": -1.01, "hydrogen_bonds_accepted": 1, "angle_from_the_leaving_atom": 78}, {"atoms": "Si4–N6", "group": "NH₃", "length_ang": 1.83, "bond_order": 0.56, "charge": -0.78, "hydrogen_bonds_accepted": 0, "angle_from_the_leaving_atom": 73}, {"atoms": "Si4–N7", "group": "NH₂", "length_ang": 1.68, "bond_order": 0.89, "charge": -1.03, "hydrogen_bonds_accepted": 0, "angle_from_the_leaving_atom": 77}, {"atoms": "Si4–O12", "group": "O(P)", "length_ang": 1.648, "bond_order": 0.71, "charge": -0.98, "hydrogen_bonds_accepted": 0, "angle_from_the_leaving_atom": 175}]}, {"point": "the products' complex", "molecules": "SiH₇PN₃O₄⁻ + C₂H₈N⁺ + 3 H₂O", "free_energy_at_25_C_kJ_per_mol": {"ωB97M-V": -104.7, "PBE0-D3(BJ)": -114.4, "r²SCAN-D4": -118.4, "LC-ωPBE-D3(BJ)": -114.1, "ωB97M-V in C-PCM": -88.7}, "energy_without_thermal_terms_by_ωB97M-V_kJ_per_mol": -182.1, "centre": "Si4", "centre's_charge": 1.82, "centre's_neighbours": [{"atoms": "Si4–N2", "group": "NH₂(C)(C), which leaves", "length_ang": 4.666, "bond_order": 0, "charge": -0.34, "hydrogen_bonds_accepted": 0}, {"atoms": "Si4–N5", "group": "NH₃", "length_ang": 1.833, "bond_order": 0.55, "charge": -0.81, "hydrogen_bonds_accepted": 0}, {"atoms": "Si4–N6", "group": "NH₂", "length_ang": 1.686, "bond_order": 0.88, "charge": -1.04, "hydrogen_bonds_accepted": 0}, {"atoms": "Si4–N7", "group": "NH₂", "length_ang": 1.681, "bond_order": 0.89, "charge": -1.05, "hydrogen_bonds_accepted": 0}, {"atoms": "Si4–O12", "group": "O(P)", "length_ang": 1.627, "bond_order": 0.74, "charge": -1.0, "hydrogen_bonds_accepted": 0}]}], "another_path": {"mechanism": "associative: the centre takes a new group, and the bond breaks afterwards", "points": ["the reactants' complex", "saddle 1", "intermediate 1", {"point": "saddle 3", "what": "Between the two ends of its descents, H29 moves from O10 to O14 and H34 moves from O14 to N7.", "unstable_mode_per_cm": "829i", "that_mode_mostly_changes": ["N7–H34", "O14–H34"], "free_energy_at_25_C_kJ_per_mol": {"ωB97M-V": -59.7, "PBE0-D3(BJ)": -73.1, "r²SCAN-D4": -83.0, "LC-ωPBE-D3(BJ)": -74.3, "ωB97M-V in C-PCM": -36.0}, "energy_without_thermal_terms_by_ωB97M-V_kJ_per_mol": -148.6, "centre": "Si4", "centre's_charge": 1.73, "centre's_neighbours": [{"atoms": "Si4–N2", "group": "NH(C)(C), which leaves", "length_ang": 2.019, "bond_order": 0.42, "charge": -0.47, "hydrogen_bonds_accepted": 0}, {"atoms": "Si4–N5", "group": "NH₂", "length_ang": 1.701, "bond_order": 0.88, "charge": -1.02, "hydrogen_bonds_accepted": 0, "angle_from_the_leaving_atom": 90}, {"atoms": "Si4–N6", "group": "NH₃", "length_ang": 1.946, "bond_order": 0.47, "charge": -0.77, "hydrogen_bonds_accepted": 0, "angle_from_the_leaving_atom": 179}, {"atoms": "Si4–N7", "group": "NH₂", "length_ang": 1.795, "bond_order": 0.65, "charge": -0.91, "hydrogen_bonds_accepted": 1, "angle_from_the_leaving_atom": 91}, {"atoms": "Si4–O12", "group": "O(P)", "length_ang": 1.651, "bond_order": 0.69, "charge": -1.0, "hydrogen_bonds_accepted": 0, "angle_from_the_leaving_atom": 88}], "other_changing_bonds": [{"atoms": "N7–H34", "length_ang": 1.355, "bond_order": 0.38}, {"atoms": "O10–H29", "length_ang": 1.492, "bond_order": 0.21}, {"atoms": "O14–H29", "length_ang": 1.043, "bond_order": 0.63}, {"atoms": "O14–H34", "length_ang": 1.173, "bond_order": 0.47}]}, {"point": "intermediate 2", "what": "an adduct", "molecules": "SiC₂H₁₅PN₄O₄ + 3 H₂O", "free_energy_at_25_C_kJ_per_mol": {"ωB97M-V": -74.7, "PBE0-D3(BJ)": -80.6, "r²SCAN-D4": -87.3, "LC-ωPBE-D3(BJ)": -86.9, "ωB97M-V in C-PCM": -48.6}, "energy_without_thermal_terms_by_ωB97M-V_kJ_per_mol": -170.8, "centre": "Si4", "centre's_charge": 1.74, "centre's_neighbours": [{"atoms": "Si4–N2", "group": "NH(C)(C), which leaves", "length_ang": 1.975, "bond_order": 0.46, "charge": -0.48, "hydrogen_bonds_accepted": 0}, {"atoms": "Si4–N5", "group": "NH₃", "length_ang": 1.867, "bond_order": 0.54, "charge": -0.79, "hydrogen_bonds_accepted": 0, "angle_from_the_leaving_atom": 90}, {"atoms": "Si4–N6", "group": "NH₃", "length_ang": 1.937, "bond_order": 0.48, "charge": -0.77, "hydrogen_bonds_accepted": 0, "angle_from_the_leaving_atom": 177}, {"atoms": "Si4–N7", "group": "NH₂", "length_ang": 1.69, "bond_order": 0.91, "charge": -1.01, "hydrogen_bonds_accepted": 0, "angle_from_the_leaving_atom": 92}, {"atoms": "Si4–O12", "group": "O(P)", "length_ang": 1.633, "bond_order": 0.72, "charge": -1.0, "hydrogen_bonds_accepted": 0, "angle_from_the_leaving_atom": 88}]}, {"point": "saddle 4", "what": "Between the two ends of its descents, Si4–O12 forms.", "unstable_mode_per_cm": "161i", "that_mode_mostly_changes": ["Si4–O12"], "free_energy_at_25_C_kJ_per_mol": {"ωB97M-V": -45.0, "PBE0-D3(BJ)": -43.8, "r²SCAN-D4": -52.1, "LC-ωPBE-D3(BJ)": -53.9, "ωB97M-V in C-PCM": -19.4}, "energy_without_thermal_terms_by_ωB97M-V_kJ_per_mol": -149.1, "centre": "Si4", "centre's_charge": 1.71, "centre's_neighbours": [{"atoms": "Si4–N2", "group": "NH(C)(C), which leaves", "length_ang": 1.953, "bond_order": 0.49, "charge": -0.47, "hydrogen_bonds_accepted": 0}, {"atoms": "Si4–N5", "group": "NH₃", "length_ang": 1.918, "bond_order": 0.51, "charge": -0.75, "hydrogen_bonds_accepted": 0, "angle_from_the_leaving_atom": 91}, {"atoms": "Si4–N6", "group": "NH₃", "length_ang": 1.94, "bond_order": 0.49, "charge": -0.75, "hydrogen_bonds_accepted": 0, "angle_from_the_leaving_atom": 87}, {"atoms": "Si4–N7", "group": "NH₂", "length_ang": 1.711, "bond_order": 0.83, "charge": -1.04, "hydrogen_bonds_accepted": 0, "angle_from_the_leaving_atom": 107}, {"atoms": "Si4–O8", "group": "O(P)", "length_ang": 1.703, "bond_order": 0.64, "charge": -1.01, "hydrogen_bonds_accepted": 0, "angle_from_the_leaving_atom": 142}, {"atoms": "Si4–O12", "group": "O(P)", "length_ang": 2.448, "bond_order": 0.16, "charge": -1.08, "hydrogen_bonds_accepted": 1, "angle_from_the_leaving_atom": 75}]}, {"point": "intermediate 3", "what": "an adduct", "molecules": "SiC₂H₁₅PN₄O₄ + 3 H₂O", "free_energy_at_25_C_kJ_per_mol": {"ωB97M-V": -85.3, "PBE0-D3(BJ)": -86.4, "r²SCAN-D4": -90.8, "LC-ωPBE-D3(BJ)": -99.0, "ωB97M-V in C-PCM": -60.2}, "energy_without_thermal_terms_by_ωB97M-V_kJ_per_mol": -185.5, "centre": "Si4", "centre's_charge": 1.69, "centre's_neighbours": [{"atoms": "Si4–N2", "group": "NH(C)(C), which leaves", "length_ang": 2.002, "bond_order": 0.44, "charge": -0.47, "hydrogen_bonds_accepted": 0}, {"atoms": "Si4–N5", "group": "NH₃", "length_ang": 1.941, "bond_order": 0.48, "charge": -0.75, "hydrogen_bonds_accepted": 0, "angle_from_the_leaving_atom": 91}, {"atoms": "Si4–N6", "group": "NH₃", "length_ang": 1.956, "bond_order": 0.47, "charge": -0.76, "hydrogen_bonds_accepted": 0, "angle_from_the_leaving_atom": 88}, {"atoms": "Si4–N7", "group": "NH₂", "length_ang": 1.779, "bond_order": 0.71, "charge": -0.99, "hydrogen_bonds_accepted": 1, "angle_from_the_leaving_atom": 100}, {"atoms": "Si4–O8", "group": "O(P)", "length_ang": 1.805, "bond_order": 0.51, "charge": -1.03, "hydrogen_bonds_accepted": 0, "angle_from_the_leaving_atom": 163}, {"atoms": "Si4–O12", "group": "O(P)", "length_ang": 1.804, "bond_order": 0.52, "charge": -1.03, "hydrogen_bonds_accepted": 0, "angle_from_the_leaving_atom": 85}]}, {"point": "saddle 5", "what": "Between the two ends of its descents, Si4–N2 breaks.", "unstable_mode_per_cm": "78i", "that_mode_mostly_changes": ["N2–Si4"], "free_energy_at_25_C_kJ_per_mol": {"ωB97M-V": -53.6, "PBE0-D3(BJ)": -57.8, "r²SCAN-D4": -60.5, "LC-ωPBE-D3(BJ)": -60.3, "ωB97M-V in C-PCM": -41.2}, "energy_without_thermal_terms_by_ωB97M-V_kJ_per_mol": -140.1, "centre": "Si4", "centre's_charge": 1.77, "centre's_neighbours": [{"atoms": "Si4–N2", "group": "NH(C)(C), which leaves", "length_ang": 3.072, "bond_order": 0.05, "charge": -0.52, "hydrogen_bonds_accepted": 0}, {"atoms": "Si4–N5", "group": "NH₂", "length_ang": 1.725, "bond_order": 0.81, "charge": -0.99, "hydrogen_bonds_accepted": 1, "angle_from_the_leaving_atom": 78}, {"atoms": "Si4–N6", "group": "NH₃", "length_ang": 1.907, "bond_order": 0.49, "charge": -0.77, "hydrogen_bonds_accepted": 0, "angle_from_the_leaving_atom": 74}, {"atoms": "Si4–N7", "group": "NH₃", "length_ang": 1.854, "bond_order": 0.55, "charge": -0.78, "hydrogen_bonds_accepted": 0, "angle_from_the_leaving_atom": 166}, {"atoms": "Si4–O8", "group": "O(P)", "length_ang": 1.716, "bond_order": 0.64, "charge": -1.0, "hydrogen_bonds_accepted": 0, "angle_from_the_leaving_atom": 71}, {"atoms": "Si4–O12", "group": "O(P)", "length_ang": 1.79, "bond_order": 0.54, "charge": -1.03, "hydrogen_bonds_accepted": 0, "angle_from_the_leaving_atom": 99}]}, "the products' complex"]}, "net_reaction": {"about": "That bond's reaction with the neutral reagent, between separate molecules in the continuum with no explicit water, each at 1 mol/L but for water, which is pure. The form of N[Si](N)(N)OP(=O)(O)O that is used has NH₃(Si) and O(P) in place of the named form's NH₂(Si) and OH(P), since none was found that is clearly lower by ωB97M-V. Against eight measured equilibria, ωB97M-V's net reactions are 28 kJ/mol (109%) too favourable for the four in which HF replaces a borate's OH, and 6 (47%) off on average for the rest.", "smiles": "CN(C)[Si](N)(N)N + O=P(O)(O)O >> CNC + N[Si](N)(N)OP(=O)(O)O", "free_energy_at_25_C_kJ_per_mol": {"ωB97M-V": -103.0, "PBE0-D3(BJ)": -105.6, "r²SCAN-D4": -109.5, "LC-ωPBE-D3(BJ)": -107.4, "CCSD(T)": -102.0, "ωB97M-V in C-PCM": -82.5}, "energy_without_thermal_terms_by_ωB97M-V_kJ_per_mol": -118.1}, "other_saddles_or_held_points": {"about": "These are the structures' own B3LYP-D4 energies, with no thermal terms, above the reactants' complex. None is on the paths above.", "list": [{"between": ["intermediate 2", "an adduct"], "is_a_saddle": true, "energy_kJ_per_mol": -10.9, "changing_bonds_ang": ["N–H 1.25", "O–H 1.03", "O–H 1.53", "O–H 1.27"]}, {"between": ["the products' complex", "intermediate 2"], "is_a_saddle": true, "energy_kJ_per_mol": 8.8, "changing_bonds_ang": ["N–Si 3.05", "N–H 2.03"]}, {"between": ["intermediate 1", "an adduct"], "is_a_saddle": true, "energy_kJ_per_mol": 18.0, "changing_bonds_ang": ["N–H 1.43", "O–H 1.12", "O–H 1.12", "O–H 1.33"]}, {"between": ["an adduct", "an adduct"], "is_a_saddle": true, "energy_kJ_per_mol": 21.1, "changing_bonds_ang": ["N–H 1.42", "O–H 1.50", "O–H 1.04", "O–H 1.13"]}, {"between": ["the reactants' complex", "an adduct"], "is_a_saddle": true, "energy_kJ_per_mol": 42.8, "changing_bonds_ang": ["Si–O 2.63"]}, {"between": ["the reactants' complex", "an adduct"], "is_a_saddle": true, "energy_kJ_per_mol": 51.9, "changing_bonds_ang": ["Si–O 2.89"]}]}, "starts_in_the_search": 8527, "series": ["Si(NH₂)₃ bound to N, in which what changes is the group that leaves", "Si(NH₂)₃–N(CH₃)₂ with each etchant"], "structures_ang": {"the separate cluster": ["C -1.256 0.405 1.543", "N -0.023 0.363 0.769", "C 1.153 0.417 1.625", "Si 0.029 -0.207 -0.862", "N -1.438 0.352 -1.575", "N 1.564 0.300 -1.463", "N 0.012 -1.897 -1.226", "H -2.136 0.360 0.888", "H -1.323 -0.439 2.261", "H -1.317 1.338 2.135", "H 2.076 0.389 1.033", "H 1.160 1.347 2.225", "H 1.183 -0.430 2.341", "H -1.742 1.312 -1.429", "H -1.671 0.048 -2.518", "H 1.890 1.249 -1.295", "H 1.852 -0.014 -2.387", "H 0.826 -2.462 -0.997", "H -0.840 -2.430 -1.067"], "the reactants' complex": ["C -2.293 -1.825 -0.926", "N -1.638 -0.499 -0.723", "C -2.613 0.514 -0.223", "Si -0.616 0.118 -2.144", "N 0.369 1.406 -1.694", "N 0.440 -1.229 -2.414", "N -1.778 0.608 -3.271", "O 0.240 -0.739 1.264", "P 1.699 -1.071 1.010", "O 1.819 -2.077 -0.215", "O 2.436 0.232 0.435", "O 2.457 -1.649 2.170", "O 3.301 0.159 4.017", "O -0.334 1.680 2.353", "O 2.398 2.123 2.283", "H -3.014 -1.759 -1.752", "H -2.818 -2.104 -0.003", "H -1.533 -2.582 -1.150", "H -3.446 0.601 -0.932", "H -2.988 0.190 0.756", "H -2.112 1.485 -0.123", "H 1.187 1.252 -1.106", "H 0.010 2.354 -1.620", "H 0.009 -2.091 -2.756", "H 1.221 -1.012 -3.037", "H -1.500 1.110 -4.112", "H -2.637 0.082 -3.422", "H -0.927 -0.629 0.049", "H 1.295 -1.780 -1.031", "H 2.455 0.997 1.092", "H 2.771 0.039 4.819", "H 2.990 -0.549 3.394", "H -0.815 2.196 1.689", "H -0.181 0.796 1.931", "H 2.727 1.539 3.008", "H 1.416 2.113 2.384"], "saddle 1": ["C 2.939 1.283 0.059", "N 2.307 0.467 1.142", "C 2.614 1.047 2.486", "Si 0.452 0.067 0.876", "N -0.178 1.616 1.085", "N 0.616 -0.717 -0.646", "N 0.124 -1.045 2.166", "O -2.202 -2.451 -0.842", "P -2.748 -1.514 0.349", "O -2.209 -2.287 1.633", "O -2.022 -0.181 0.275", "O -4.242 -1.483 0.348", "O 0.467 1.223 -2.706", "O -2.772 -1.355 -3.202", "O -2.264 1.091 -2.131", "H 2.789 0.793 -0.908", "H 2.481 2.280 0.045", "H 4.014 1.377 0.266", "H 2.179 0.413 3.267", "H 2.192 2.057 2.547", "H 3.703 1.095 2.611", "H -1.149 1.806 0.864", "H 0.401 2.451 1.083", "H -0.177 -1.289 -0.938", "H 1.478 -1.241 -0.806", "H 0.018 -0.631 3.094", "H 0.774 -1.832 2.236", "H 2.776 -0.448 1.119", "H -1.317 -1.884 1.913", "H -2.186 0.695 -1.226", "H 0.599 0.529 -2.007", "H 0.676 0.779 -3.542", "H -3.708 -1.430 -3.442", "H -2.447 -2.101 -1.750", "H -2.650 -0.411 -2.910", "H -1.330 1.230 -2.409"], "intermediate 1": ["C 1.201 -2.702 0.681", "N 0.200 -1.709 0.215", "C -0.702 -2.346 -0.782", "Si 0.883 0.100 -0.329", "N 1.511 0.376 1.274", "N 1.437 1.907 -0.855", "N 1.720 -0.556 -1.661", "O -2.240 2.256 -1.573", "P -1.923 1.532 -0.295", "O -3.034 0.743 0.348", "O -1.353 2.623 0.731", "O -0.714 0.541 -0.542", "O -0.547 1.360 2.923", "O -0.140 2.562 -3.243", "O -1.948 -0.933 2.159", "H 1.861 -2.979 -0.150", "H 0.686 -3.604 1.043", "H 1.807 -2.296 1.499", "H -0.118 -2.681 -1.649", "H -1.459 -1.626 -1.106", "H -1.193 -3.218 -0.326", "H 1.764 -0.419 1.855", "H 2.244 1.077 1.371", "H 2.452 2.031 -0.921", "H 1.096 2.611 -0.194", "H 2.268 0.003 -2.307", "H 1.769 -1.543 -1.886", "H 0.246 1.047 2.407", "H -2.451 -0.384 1.498", "H -0.411 -1.489 1.020", "H 1.029 2.158 -1.775", "H -1.108 2.226 1.622", "H -0.949 2.440 -2.679", "H -0.154 1.820 -3.866", "H -1.128 0.568 2.901", "H -2.603 -1.499 2.593"], "saddle 2": ["C 3.296 -0.739 -0.825", "N 2.110 -1.226 -1.531", "C 2.190 -0.993 -2.973", "Si -0.482 -0.551 -0.284", "N 0.382 -1.207 1.038", "N 0.314 1.036 -0.727", "N -0.939 -1.398 -1.661", "O -3.377 1.995 0.108", "P -2.635 1.173 1.121", "O -3.418 0.581 2.257", "O -1.422 2.067 1.648", "O -1.915 -0.045 0.354", "O 0.186 0.694 3.216", "O -1.700 2.577 -1.940", "O -2.037 -0.504 4.317", "H 3.353 0.359 -0.904", "H 4.238 -1.153 -1.234", "H 3.241 -1.000 0.242", "H 2.166 0.090 -3.181", "H 1.332 -1.455 -3.483", "H 3.119 -1.398 -3.421", "H -0.161 -1.864 1.602", "H 1.306 -1.602 0.879", "H 1.132 0.890 -1.326", "H 0.628 1.568 0.095", "H -0.334 -2.017 -2.188", "H -1.924 -1.515 -1.885", "H 0.424 0.039 2.516", "H -2.598 -0.113 3.596", "H 2.022 -2.231 -1.368", "H -0.366 1.649 -1.248", "H -0.808 1.607 2.306", "H -2.039 2.168 -2.750", "H -2.394 2.405 -1.249", "H -0.515 0.235 3.741", "H -2.377 -0.124 5.140"], "the products' complex": ["C 1.556 2.605 -2.435", "N 0.499 1.634 -2.075", "C 0.003 0.817 -3.204", "Si -1.475 -1.049 1.193", "N -0.457 -2.563 1.370", "N -1.954 -1.116 -0.422", "N -2.812 -1.025 2.213", "O 1.912 0.261 2.511", "P 1.013 0.744 1.387", "O 0.791 2.245 1.356", "O 1.406 0.176 0.018", "O -0.469 0.116 1.719", "O 1.301 -2.117 3.543", "O 1.485 -2.364 -0.687", "O -1.229 3.003 -0.234", "H 1.848 3.156 -1.533", "H 2.422 2.061 -2.836", "H 1.171 3.301 -3.192", "H -0.410 1.477 -3.979", "H 0.835 0.233 -3.617", "H -0.778 0.141 -2.836", "H 0.110 -2.532 2.252", "H -1.017 -3.423 1.379", "H -2.664 -0.480 -0.779", "H -1.315 -1.410 -1.158", "H -2.763 -0.680 3.168", "H -3.634 -1.599 2.045", "H 0.242 -2.653 0.592", "H -0.516 2.737 0.415", "H -0.287 2.144 -1.623", "H 0.864 1.005 -1.301", "H 0.885 -1.962 4.404", "H 2.336 -2.758 -0.448", "H 1.554 -1.400 -0.428", "H 1.550 -1.209 3.203", "H -2.005 2.482 0.020"], "saddle 3": ["C 1.351 -2.948 0.377", "N 0.254 -1.948 0.469", "C -0.783 -2.238 -0.558", "Si 0.801 -0.009 0.589", "N 1.704 -0.340 1.992", "N 1.313 1.866 0.688", "N 1.443 -0.066 -1.086", "O -2.275 2.211 1.543", "P -1.886 1.519 0.248", "O -1.143 2.459 -0.720", "O -3.024 0.769 -0.426", "O -0.803 0.374 0.663", "O -2.439 -0.242 -2.822", "O -0.159 1.131 -2.626", "O -0.146 2.846 3.045", "H 1.843 -2.867 -0.602", "H 0.936 -3.961 0.476", "H 2.093 -2.782 1.164", "H -0.359 -2.095 -1.560", "H -1.631 -1.563 -0.422", "H -1.114 -3.282 -0.459", "H 1.751 -1.233 2.471", "H 2.184 0.385 2.515", "H 1.007 2.264 1.594", "H 0.799 2.403 -0.025", "H 1.623 -0.994 -1.475", "H 2.315 0.457 -1.203", "H -3.049 0.151 -3.465", "H -0.574 1.773 -1.916", "H -0.202 -2.099 1.376", "H 2.313 2.056 0.581", "H -2.719 0.125 -1.930", "H -0.934 0.535 -2.847", "H 0.589 0.529 -1.954", "H -0.972 2.610 2.534", "H -0.108 2.205 3.770"], "intermediate 2": ["C 1.096 -2.791 0.616", "N 0.113 -1.809 0.089", "C -0.639 -2.413 -1.047", "Si 0.742 0.025 -0.283", "N 1.205 0.234 1.514", "N 1.302 1.859 -0.563", "N 1.905 -0.523 -1.379", "O -2.327 1.979 -1.806", "P -1.949 1.610 -0.380", "O -3.055 0.941 0.421", "O -1.267 2.760 0.365", "O -0.817 0.440 -0.536", "O -0.253 2.273 2.722", "O -0.009 2.422 -3.147", "O -1.990 -1.035 1.934", "H 1.793 -3.083 -0.180", "H 0.563 -3.687 0.968", "H 1.668 -2.371 1.451", "H 0.050 -2.634 -1.872", "H -1.410 -1.715 -1.386", "H -1.108 -3.349 -0.712", "H 1.045 -0.580 2.116", "H 2.201 0.465 1.620", "H 2.280 2.082 -0.355", "H 0.689 2.493 -0.027", "H 2.521 0.097 -1.898", "H 2.040 -1.493 -1.646", "H 0.670 1.021 1.981", "H -2.432 -0.322 1.394", "H -0.602 -1.648 0.828", "H 1.116 2.105 -1.553", "H -0.733 2.504 1.867", "H 0.088 1.701 -3.786", "H -0.891 2.261 -2.711", "H -0.928 1.885 3.300", "H -2.674 -1.704 2.080"], "saddle 4": ["C 1.295 -0.766 1.798", "N -0.099 -0.704 1.264", "C -0.942 -1.690 2.001", "Si -0.379 -0.766 -0.668", "N 1.310 -1.641 -0.918", "N -2.014 0.232 -0.359", "N -1.246 -2.199 -1.015", "O -0.130 0.130 -2.094", "P 0.664 1.529 -1.795", "O -0.243 2.688 -2.165", "O 1.974 1.506 -2.561", "O 0.836 1.322 -0.275", "O -0.384 2.274 1.873", "O 3.727 -0.035 -1.250", "O -2.048 3.234 -0.278", "H 1.934 -0.078 1.241", "H 1.271 -0.472 2.856", "H 1.673 -1.793 1.728", "H -0.597 -2.703 1.766", "H -0.842 -1.503 3.079", "H -1.995 -1.593 1.718", "H 1.473 -2.447 -0.308", "H 2.155 -1.039 -0.862", "H -1.901 1.246 -0.190", "H -2.572 0.167 -1.217", "H -0.805 -3.107 -1.127", "H -2.251 -2.290 -0.901", "H 1.312 -2.009 -1.876", "H -1.394 3.108 -1.025", "H -1.165 2.703 1.481", "H -2.616 -0.117 0.393", "H 3.141 0.601 -1.750", "H 4.020 0.457 -0.468", "H -0.428 0.237 1.537", "H 0.155 2.059 1.066", "H -2.889 3.459 -0.701"], "intermediate 3": ["C 1.418 -0.565 2.129", "N 0.029 -0.721 1.612", "C -0.516 -2.039 2.031", "Si -0.280 -0.195 -0.295", "N 1.513 -0.751 -0.791", "N -2.108 0.288 0.207", "N -0.876 -1.740 -0.944", "O -0.432 0.769 -1.813", "P 0.125 2.141 -1.191", "O -0.924 3.223 -1.148", "O 1.446 2.552 -1.790", "O 0.309 1.426 0.235", "O 3.536 1.400 -0.543", "O -1.010 -1.642 -3.729", "O -2.492 3.121 1.032", "H 1.399 -0.598 3.227", "H 2.041 -1.392 1.767", "H 1.831 0.391 1.797", "H -1.571 -2.125 1.750", "H 0.055 -2.836 1.538", "H -0.421 -2.143 3.121", "H 1.804 -1.649 -0.395", "H 2.260 -0.068 -0.578", "H -2.578 -0.373 0.833", "H -2.197 1.223 0.642", "H -0.270 -2.551 -0.820", "H -1.812 -2.034 -0.669", "H 1.530 -0.877 -1.807", "H -1.903 3.251 0.241", "H 4.249 1.262 -1.183", "H -2.681 0.320 -0.642", "H -0.867 -0.712 -3.959", "H -0.965 -1.649 -2.729", "H -0.513 -0.009 2.113", "H 2.831 1.894 -1.042", "H -1.960 3.409 1.789"], "saddle 5": ["C 2.348 2.598 -0.421", "N 2.295 1.168 -0.696", "C 2.839 0.803 -1.995", "Si -0.105 -0.413 0.389", "N 0.197 -1.196 -1.119", "N -0.836 1.133 -0.455", "N -1.772 -0.984 0.967", "O 0.498 0.601 1.634", "P 1.298 -0.567 2.454", "O 0.669 -0.780 3.804", "O 2.777 -0.366 2.414", "O 0.781 -1.630 1.359", "O -1.985 -0.258 3.730", "O -2.102 -2.461 -2.210", "O -3.304 -0.136 -1.397", "H 3.370 3.025 -0.499", "H 1.710 3.141 -1.140", "H 1.966 2.797 0.590", "H 3.870 1.179 -2.162", "H 2.202 1.214 -2.797", "H 2.853 -0.292 -2.102", "H -1.273 -2.116 -1.785", "H 0.924 -1.909 -1.102", "H -0.084 1.585 -0.988", "H -1.172 1.823 0.224", "H -1.813 -2.009 0.970", "H -2.548 -0.663 0.362", "H 0.327 -0.616 -1.946", "H -4.228 0.015 -1.647", "H -1.972 -0.685 1.950", "H -1.622 0.928 -1.092", "H -1.023 -0.470 3.865", "H -2.369 -3.216 -1.664", "H 2.796 0.668 0.039", "H -2.466 -0.909 4.262", "H -3.046 -1.001 -1.797"]}, "run_times": ["search by a learned potential (OrbMol-v2) plus a model of solvation (36 atoms): 972 s on 32 vCPUs (AMD EPYC).", "convergence of saddles, with the descents to their ends, by B3LYP-D4 in C-PCM water, in PySCF, 11 runs (36 atoms): 586 to 1,574 s each on 16 vCPUs (AMD EPYC, Intel Xeon).", "relaxation of the lowest candidates by B3LYP-D4 in C-PCM water, in PySCF, 5 runs (36 atoms): 725 to 943 s each on 16 vCPUs (AMD EPYC, Intel Xeon).", "vibrations by B3LYP-D4 in C-PCM water, in PySCF, 10 runs (36 atoms): 1,069 to 2,242 s each on 32 vCPUs (AMD EPYC, Intel Xeon).", "def2-TZVPD single points in PySCF, in four functionals in SMD water, and in ωB97M-V also in C-PCM and a vacuum, 14 runs (36 atoms): 887 to 1,547 s each on 8 vCPUs (AMD EPYC, Intel Xeon).", "search by a learned potential (OrbMol-v2) plus a model of solvation, 3 runs (17 to 19 atoms): 112 to 428 s each on 16 vCPUs (AMD EPYC, Intel Xeon).", "relaxation of the lowest candidates by B3LYP-D4 in C-PCM water, in PySCF, 4 runs (8 to 19 atoms): 20 to 276 s each on 4 vCPUs (AMD EPYC).", "vibrations by B3LYP-D4 in C-PCM water, in PySCF, 3 runs (17 to 19 atoms): 210 to 262 s each on 16 vCPUs (AMD EPYC).", "search by a learned potential (OrbMol-v2) plus a model of solvation, 2 runs (8 to 10 atoms): 20 to 161 s each on 4 vCPUs (AMD EPYC).", "vibrations by B3LYP-D4 in C-PCM water, in PySCF, 2 runs (8 to 10 atoms): 59 to 79 s each on 4 vCPUs (AMD EPYC).", "relaxation of the lowest candidates by B3LYP-D4 in C-PCM water, in PySCF (17 atoms): 192 s on 8 vCPUs (Intel Xeon).", "def2-TZVPD single points in PySCF, in four functionals in SMD water, and in ωB97M-V also in C-PCM and a vacuum, 5 runs (8 to 19 atoms): 67 to 296 s each on 4 vCPUs (AMD EPYC, Intel Xeon)."]}